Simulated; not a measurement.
{"formula": "La3ZrSb5", "space_group": "P6_3/mcm", "property": "surface energy and work function", "of": {"face": "(1 0 -1 0)", "termination": "La, with Sb at 0.41 Å beneath it as cut"}, "method": {"name": "r²SCAN+rVV10 on a slab", "program": "dft", "known_error": "In our r²SCAN tests, work functions were 0.2 eV too low on average and up to 0.7 (37 faces of 16 crystals), and five elements' mean surface energies within 21% of measurement; compounds' are untested."}, "notes": ["The surface stress is rough: in our test on one face of a metal, it went from 0.8 to 1.9 N/m with the mesh and the thickness.", "The cut breaks 19.5 La–Sb (3.40 to 3.45 Å) and 6.5 La–La (3.90 Å) bonds per nm², for the two new faces together.", "The slab is bare and stoichiometric. A learned potential (PET-OMat) chose its cut and starting positions, from which r²SCAN+rVV10 relaxed it. A reconstruction may have been missed, and no other thickness was tried.", "The values leave out spin–orbit coupling."], "caution": "Some of these results are doubtful; see the notes after them.", "values": {"surface_energy_J_per_m2": 0.76, "work_function_eV": 3.42, "tensile_surface_stress_averaged_over_directions_N_per_m": 0.6, "outer_atoms_move_out_from_slab_middle_A": {"La": -0.25}}, "structure": {"cell": {"a": 9.634, "c": 6.373}, "sites": [["La", "6g", 0.3829, 0, 0.25], ["Zr", "2b", 0, 0, 0], ["Sb", "4d", "1/3", "2/3", 0], ["Sb", "6g", 0.7414, 0, 0.25]], "relaxed_in": "r²SCAN+rVV10", "starting_structure": "a calculated one from the Materials Project", "slab": {"atoms": 36, "thickness_A": 16.7, "surface_cell": {"a": 6.37, "b": 9.63, "gamma": 90.0}}}, "ground_state": {"method": "r²SCAN+rVV10", "program": "dft", "energy_above_hull_meV_per_atom": 0, "magnetic_order": "none"}, "notes_on_the_results": {"notes": ["The final run, on a finer mesh than the relaxation's, leaves forces of up to 0.09 eV/Å, so the moves are rough."]}, "run_times": {"this_property": ["The learned potential PET-OMat, first guess at the structure, which DFT may not use (18 atoms): 11 s on 4 vCPUs (AMD EPYC).", "The learned potential PET-OMat, screening and relaxations of candidate slabs, 4 runs: from 63 s (at most 112 atoms, 1 face) to 4.7 min (at most 112 atoms, 11 faces) on 16 vCPUs, summing to 8.5 min.", "r²SCAN+rVV10 relaxation in a fixed cell, 5 runs (cell with vacuum): from 38 s (36 atoms, 16 k-points, 6 steps) to 7.1 min (72 atoms, 12 k-points, 6 steps) on 16 vCPUs, summing to 10 min.", "r²SCAN+rVV10 single point, 7 runs: from 21 s (18 atoms, 396 k-points) to 4.0 min (72 atoms, 24 k-points, cell with vacuum) on 16 vCPUs, summing to 11 min.", "r²SCAN+rVV10 single point, 2 runs (18 atoms): 5.8 min (432 k-points) and 6.6 min (504 k-points) on 4 vCPUs (Intel Xeon).", "Together these used 8.8 vCPU-hours.", "These runs were for 5 cuts of its faces together."]}}